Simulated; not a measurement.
{"formula": "C6H11N2O4P", "space_group": "C222_1", "property": "spin–orbit splittings at the band edges", "method": {"name": "r²SCAN with spin–orbit coupling", "program": "dft", "known_error": "In our tests on 11 semiconductors with no atom heavier than tellurium, r²SCAN's split-off energies were typically 5% under the measured ones (in Carrier and Wei, arXiv:cond-mat/0403409), while its gaps are usually too narrow, and its spin splittings have had only one test against measurement (Sakano et al., arXiv:1205.3005)."}, "notes": ["The bands, and so the gap, were made self-consistent with spin–orbit coupling, with no atom moved.", "Coordinates of k are in the reciprocal axes of the conventional cell.", "The remaining notes are on the crystal's structure and ground state.", "In a crystal of molecules, the gap in r²SCAN+rVV10 was typically 35 to 45% narrower than by G₀W₀ in our tests."], "values": {"r²SCAN_gap_without_the_coupling_eV": 5.08, "r²SCAN_gap_with_the_coupling_eV": 5.08, "valence_top_at": "near k = (0.33, 0.67, 0)", "conduction_bottom_at": "Γ", "valence_spin_splitting_meV": 1, "conduction_spin_splitting_meV": 0, "conduction_spin_splitting_coefficient_α_eV_Å": "under 0.05"}, "structure": {"cell": {"a": 6.039, "b": 7.397, "c": 19.107}, "sites": [["C", "8c", 0.0009, 0.1928, 0.0543], ["C", "8c", 0.0559, 0.1082, 0.1249], ["C", "8c", 0.2206, 0.3319, 0.6516], ["H", "4b", 0, 0.4452, 0.25], ["H", "8c", 0.0035, 0.3401, 0.4417], ["H", "8c", 0.0634, 0.0396, 0.8806], ["H", "8c", 0.1232, 0.1532, 0.0153], ["H", "8c", 0.1611, 0.1451, 0.4628], ["H", "8c", 0.2623, 0.1479, 0.3295], ["P", "4b", 0, 0.2566, 0.25], ["O", "8c", 0.0458, 0.3571, 0.6214], ["O", "8c", 0.2345, 0.2478, 0.7125], ["N", "8c", 0.0971, 0.16, 0.3205]], "relaxed_in": "r²SCAN+rVV10", "starting_structure": "a measured one from the Crystallography Open Database"}, "ground_state": {"method": "r²SCAN+rVV10", "program": "dft", "energy_above_hull_meV_per_atom": 243, "magnetic_order": "none"}, "notes_on_the_results": {"notes": ["Without the coupling, neither edge is a threefold level that lies clear of the other bands, so no split-off energy is given.", "Spins at the valence edge: the band's two branches lie within 1 meV of each other. The edge is a valley away from the k-points at which time reversal makes them meet, so it has no linear coefficient.", "Spins at the conduction edge: the band's two branches lie within 1 meV of each other. Near Γ they have no splitting that is linear in k, or one with a coefficient under 0.05 eV Å.", "The remaining notes are on the crystal's structure and ground state.", "Its volume ends 8% smaller than in the measured structure from which it began. The calculation leaves out thermal and zero-point expansion.", "Another structure of this formula, in space group Pnma, made of separate C₆H₉N₂ and H₂PO₄ groups, lies 125 meV per atom below the crystal."]}, "run_times": {"this_property": ["r²SCAN single point (48 atoms, 24 k-points): 29 s on 4 vCPUs (Intel Xeon).", "r²SCAN single point (48 atoms, 98 k-points): 27 s on 16 vCPUs (Intel Xeon).", "r²SCAN single point with band energies, 2 runs (48 atoms, 24 k-points): 14 s (bands at 24 k-points) and 19 s (bands at 44 k-points) on 16 vCPUs (Intel Xeon).", "r²SCAN+SOC single point with band energies (48 atoms, 24 k-points, with a search for the band edges over many further k-points): 72 s on 16 vCPUs (AMD EPYC).", "Together these used 37 vCPU-minutes."]}}